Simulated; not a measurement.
{"formula": "NaCoCrF6", "space_group": "P-31c", "property": "magnetic ground state among collinear orders", "method": {"name": "r²SCAN+U (U = 2.3 eV on Co and 1 eV on Cr)", "program": "dft", "known_error": "On oxides and halides with a U in our tests, it told rightly whether a magnet has a net moment or is an antiferromagnet in 158 of 184, missed measured ordered moments by 0.3 μB on average, and gave an order to 10 of 11 that really have none. Its competing phases and elements may have used any of our builds. Put on one zero, their energies agreed within 0.13 meV per atom in nine of ten, but about one magnetic run in fifty ended in another state."}, "notes": ["The moments are spins alone, and a site's is that within a sphere whose radius is about 0.4 of its atom's shortest bond.", "In our tests on five chlorides and bromides, the gap in r²SCAN with a U was up to 1.5 eV too narrow. We have tested no fluoride, whose gap may be several eV too narrow."], "caution": "Some of these results are doubtful; see the notes after them.", "structure": {"cell": {"a": 5.24, "c": 9.544}, "sites": [["Na", "2b", 0, 0, 0], ["Co", "2c", "1/3", "2/3", 0.25], ["Cr", "2d", "2/3", "1/3", 0.25], ["F", "12i", 0.0188, 0.3663, 0.6411]], "relaxed_in": "r²SCAN+U (U = 2.3 eV on Co and 1 eV on Cr)", "starting_structure": "a calculated one from the Alexandria database"}, "values": {"magnetic_order": "ferromagnetic", "kind_of_order_is_decided_in_this_method": false, "net_moment_μB_per_formula_unit": 6.0, "magnetisation_T": 0.62, "site_moments_μB": {"Co": 2.65, "Cr": 2.42, "F": 0.04}, "list_of_orders": [{"order": "parallel spins", "energy_meV_per_magnetic_atom": 0}, {"order": "spins opposed in none of the Co–Cr pairs at 3.03 Å and half at 4.77 Å", "energy_meV_per_magnetic_atom": 0.0}, {"order": "spins opposed in none of the Co–Cr pairs at 3.03 Å and all at 4.77 Å", "energy_meV_per_magnetic_atom": 0.1}, {"order": "spins opposed in 1/3 of the Co–Cr pairs at 3.03 Å and all at 4.77 Å", "energy_meV_per_magnetic_atom": 0.7}, {"order": "Co opposed to Cr (spins opposed in all of the Co–Cr pairs at 3.03 Å and all at 4.77 Å)", "energy_meV_per_magnetic_atom": 2.0}]}, "ground_state": {"method": "r²SCAN+U", "program": "dft", "energy_above_hull_meV_per_atom": 7}, "notes_on_the_results": {"notes": ["By their coarse meshes of k-points, the list's energies can be several meV off.", "The magnetic order is undecided, since the lowest states are too close to rank with confidence. One of them has opposed spins and no net moment, and the values are for another.", "This is the lowest state found from 15 collinear starts. The list's distances and energies, per Co or Cr atom, are from rougher runs with fewer k-points, on the structure relaxed from parallel spins. In the rougher runs, an opposed order at +2.0 meV per Co or Cr atom has a gap in r²SCAN+U that is 0.16 eV narrower than parallel spins'. The list leaves out further states, from +0.7 up.", "The electrons with a U may settle in several states, and this is the lowest that a search found in this cell."]}}